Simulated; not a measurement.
{"formula": "Ag7Al3", "space_group": "C2/m", "property": "electric field gradients and quadrupole couplings", "method": {"name": "r²SCAN", "program": "dft", "known_error": "In our tests on 74 crystals, 83 quadrupole couplings of various elements lay typically 10% from the measured ones, and within 25% four times in five, though small ones can be far off."}, "notes": ["The gradients are for atoms at rest. Vzz is the tensor's principal value of largest size. A coupling is the size of eQVzz/h, for the isotope's tabulated quadrupole moment Q (Stone, IAEA, INDC(NDS)-0833, 2021). A site's number counts its element's sites in the structure's order."], "caution": "Some of these results are doubtful; see the notes after them.", "values": {"sites": {"Ag1": {"Vzz_1e21_V_per_m2": -3.21, "asymmetry": 0.3}, "Ag2": {"Vzz_1e21_V_per_m2": 1.87, "asymmetry": 0.73}, "Ag3": {"Vzz_1e21_V_per_m2": -2.56, "asymmetry": 0.33}, "Ag4": {"Vzz_1e21_V_per_m2": -1.82, "asymmetry": 0.13}, "Al1": {"Vzz_1e21_V_per_m2": 0.79, "asymmetry": 0.25, "Vzz_axis": "at 81° to its shortest bond (to Ag)", "isotope": "27Al", "quadrupole_coupling_size_MHz": 2.8, "highest_NQR_line_MHz": 0.831}, "Al2": {"Vzz_1e21_V_per_m2": 0.3, "asymmetry": 1.0, "isotope": "27Al", "quadrupole_coupling_size_MHz": 1.06, "highest_NQR_line_MHz": 0.279}}}, "structure": {"cell": {"a": 14.54, "b": 4.104, "c": 5.687, "beta": 103.04}, "sites": [["Ag", "2a", 0, 0, 0], ["Ag", "4i", 0.2025, 0, 0.6116], ["Ag", "4i", 0.3931, 0, 0.1846], ["Ag", "4i", 0.405, 0, 0.6902], ["Al", "2c", 0, 0, 0.5], ["Al", "4i", 0.1986, 0, 0.1098]], "relaxed_in": "r²SCAN", "starting_structure": "a calculated one from the Alexandria database"}, "ground_state": {"method": "r²SCAN", "program": "dft", "energy_above_hull_meV_per_atom": 28, "magnetic_order": "none"}, "notes_on_the_results": {"notes": ["At Al1, a coarser mesh of k-points changes the gradient by 11%.", "At Al2, a coarser mesh of k-points changes the gradient by 13%.", "By Löwdin's projections, Al1's p orbital along the axis of Vzz holds 0.86 electrons, and the two across it 0.92 each on average; Al2's p orbital along the axis of Vzz holds 0.87 electrons, and the two across it 0.91 each on average. These counts move charge from anions to cations, so they compare only between sites with like neighbours, and to about 0.03 electron. In our tests an imbalance of under 0.2 electron followed the gradient poorly.", "At Ag1, Ag2, Ag3 and Ag4, a coarser mesh of k-points may change the gradient by up to a quarter, or by 0.04 × 10²¹ V/m² where it is small.", "Where the asymmetry is near 1, Vzz's sign and axis say little."]}, "run_times": {"this_property": ["r²SCAN single point with electric field gradients, 2 runs (10 atoms): 18 s (1,296 k-points) and 37 s (2,646 k-points) on 16 vCPUs (AMD EPYC).", "r²SCAN single point (10 atoms, 576 k-points): 16 s on 16 vCPUs (AMD EPYC).", "Together these used 19 vCPU-minutes."]}}